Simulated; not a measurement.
{"formula": "Sr2CaPd4As3", "space_group": "P-4m2", "property": "optical response and colour of a metal", "method": {"name": "r²SCAN", "program": "dft", "known_error": "In our tests on 21 metals, its reflectance near 633 nm missed the measured one by 4 percentage points in the median, but by 19 to 28 in copper, TiN and AuAl₂, and in an earlier test by 38 in VN."}, "notes": ["The spectrum is that of independent particles, without local fields or spin–orbit coupling. The free electrons' damping isn't calculated, but taken as 0.1 eV. The transitions between bands are smeared by 0.1 eV, and their lifetimes, which would smooth peaks and dips, are left out.", "A reflectance is a flat surface's at normal incidence, and the colour is that of its mirror reflection in daylight. They and ε are means over polarisations. The film is free-standing and has that mean ε, and the sunlight is AM1.5G. The sphere is far smaller than the wavelength, and a value for a range is a mean over photon energy. The dip is the lowest clear local minimum from 390 to 750 nm, and its place is only rough.", "The lowest plasmon is taken as the first energy at which ε₁ rises through zero with an ε₂ under 2, or under 5 if that zero is sharp. The strongest peak of energy loss can lie far higher. Over 8 eV ε₁ often grazes zero, so the plasmon can be many eV wide, and another zero could have counted. Its energy hasn't been tested against measurement."], "structure": {"cell": {"a": 4.318, "c": 11.304}, "sites": [["Sr", "2g", 0, 0.5, 0.2737], ["Ca", "1a", 0, 0, 0], ["Pd", "1c", 0.5, 0.5, 0.5], ["Pd", "1d", 0, 0, 0.5], ["Pd", "2g", 0, 0.5, 0.8418], ["As", "1b", 0.5, 0.5, 0], ["As", "2g", 0, 0.5, 0.6241]], "relaxed_in": "r²SCAN", "starting_structure": "a calculated one from the Alexandria database"}, "values": {"unscreened_plasma_energy_of_free_electrons_eV": 2.85, "polarisation_of_plasmon_and_onset": "none, as they are those of the mean ε", "lowest_plasmon_eV": 13.4, "interband_onset_eV": null, "reflectance_percent": {"450 nm": 39, "550 nm": 37, "633 nm": 44, "650 nm": 44}, "permittivity_at_633_nm": {"ε1": 2.9, "ε2": 10}, "dip_in_reflectance": {"wavelength_nm": 530, "reflectance_percent": 36}, "interband_ε2": {"0.5 eV": 43, "0.75 eV": 22, "1 eV": 17, "1.25 eV": 11, "1.5 eV": 13, "2 eV": 9.6, "3 eV": 12, "5 eV": 5.8}, "colour_CIELAB": {"L*": 69, "a*": 6, "b*": 0, "C*": 6}, "sunlight_absorbed_by_an_opaque_piece_percent": 55, "daylight_through_a_10_nm_film_percent": 44, "width_of_hyperbolic_range_eV": 0.0, "absorption_of_a_small_sphere_in_water_um2_per_um3": {"400 to 700 nm": 16, "700 to 1350 nm": 8.7}, "mean_interband_ε2_from_800_to_2500_nm": 18}, "ground_state": {"method": "r²SCAN", "program": "dft", "energy_above_hull_meV_per_atom": 108, "magnetic_order": "none"}, "notes_on_the_results": {"notes": ["The free electrons' plasma energy is 2.85 eV (2.9 across c and 2.8 along c). The mean ε₁ first rises through zero at 1.25 eV, but with an ε₂ of 12 that is too damped to count as a plasmon. The lowest zero that is sharp, or has little loss, is the plasmon at 13.40 eV.", "Up to 8 eV, the mean ε₂ of the transitions between bands has a local peak of 12 at 3.0 eV. It is already over 1 at 0.3 eV, the lowest energy that is looked at, so no onset is given. A clear window, in which it stays under 1 just above the plasmon, is looked for only where the plasmon lies under 5 eV.", "At 633 nm, by axis, ε is 8.2 + 9.4i across c and −7.8 + 11i along c. Depending on the polarisation, it reflects 35% across c and 62% along c, a contrast of 27 points.", "Between 0.5 and 5 eV, a small sphere of it in water absorbs with its most prominent peak at 1.24 eV, where its cross-section for each volume is 16 μm² per μm³ and ε is −1.6 + 5.8i for the polarisation that absorbs most. By 5 eV that cross-section has risen further, to 56. The sphere's plasmon needs ε₁ near −3.5 and a small ε₂.", "From 7.14 eV to 8 eV, the highest that is looked at, ε₁ is negative for one polarisation and positive for another, and that is the widest of several such stretches. But to count as hyperbolic it has to be larger in size than ε₂ in both, and no such range is 0.05 eV wide. Within that stretch it comes nearest at 7.64 eV, where ε is 0.58 + 4.2i across c and −0.56 + 4.0i along c."]}, "run_times": {"this_property": ["r²SCAN single point with independent-particle optics (10 atoms, 294 k-points, 147-point k-mesh for the optics, 171 bands, k·p interpolation between the k-points): 1.8 min on 4 vCPUs (Intel Xeon)."]}}